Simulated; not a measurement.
{"formula": "BiSnSe2I", "space_group": "P2_1/m", "property": "electric field gradients and quadrupole couplings", "method": {"name": "r²SCAN+rVV10", "program": "dft", "known_error": "In our tests on 74 crystals, 83 quadrupole couplings of various elements lay typically 10% from the measured ones, and within 25% four times in five, though small ones can be far off."}, "notes": ["The gradients are for atoms at rest. Vzz is the tensor's principal value of largest size. A coupling is the size of eQVzz/h, for the isotope's tabulated quadrupole moment Q (Stone, IAEA, INDC(NDS)-0833, 2021, and for Bi arXiv:2503.19488). A site's number counts its element's sites in the structure's order. The gradients are calculated with harder PAW data than usual, which can change the gradients at elements other than Bi by about a tenth.", "Spin–orbit coupling is left out, which can move the gradients at and beside Bi, Sn and I. In our tests it moved some heavy elements' by next to nothing, and Bi's in Bi₂Se₃ by over half.", "The remaining notes are on the crystal's structure and ground state.", "Without spin–orbit coupling, the gap in r²SCAN+rVV10 of a compound of Pb, Bi or Po can be far wider than the real one, as it is in PbTe and Bi₂Te₃.", "With spin–orbit coupling a gap in r²SCAN+rVV10 is usually too narrow, so it needn't be nearer the real one than the gap without."], "caution": "Some of these results are doubtful; see the notes after them.", "values": {"sites": {"Bi": {"Vzz_1e21_V_per_m2": 6.55, "asymmetry": 0.57, "Vzz_axis": "towards a neighbouring Se", "isotope": "209Bi", "quadrupole_coupling_size_MHz": 66.8, "highest_NQR_line_MHz": 10.8}, "Sn": {"Vzz_1e21_V_per_m2": 13.2, "asymmetry": 0.83}, "Se1": {"Vzz_1e21_V_per_m2": -6.17, "asymmetry": 0.14}, "Se2": {"Vzz_1e21_V_per_m2": 7.8, "asymmetry": 0.24}, "I": {"Vzz_1e21_V_per_m2": -30.6, "asymmetry": 0.66, "isotope": "127I", "quadrupole_coupling_size_MHz": 509, "highest_NQR_line_MHz": 142}}}, "structure": {"cell": {"a": 9.086, "b": 4.126, "c": 10.384, "beta": 105.73}, "sites": [["Bi", "2e", 0.0556, 0.25, 0.1749], ["Sn", "2e", 0.5236, 0.25, 0.6881], ["Se", "2e", 0.3316, 0.25, 0.4057], ["Se", "2e", 0.796, 0.25, 0.937], ["I", "2e", 0.1037, 0.25, 0.6803]], "relaxed_in": "r²SCAN+rVV10", "starting_structure": "a calculated one from the Alexandria database"}, "ground_state": {"method": "r²SCAN+rVV10", "program": "dft", "energy_above_hull_meV_per_atom": 89, "magnetic_order": "none"}, "notes_on_the_results": {"notes": ["By Löwdin's projections, Bi's p orbital along the axis of Vzz holds 0.75 electrons, and the two across it 0.78 each on average. These counts move charge from anions to cations, so they compare only between sites with like neighbours, and to about 0.03 electron. In our tests an imbalance of under 0.2 electron followed the gradient poorly.", "Where the asymmetry is near 1, Vzz's sign and axis say little.", "The remaining notes are on the crystal's structure and ground state.", "The crystal's relaxation moved far from the starting structure."]}, "run_times": {"this_property": ["r²SCAN+rVV10 single point with electric field gradients (10 atoms, 120 k-points, 800 eV cutoff): 70 s on 16 vCPUs (Intel Xeon).", "r²SCAN+rVV10 single point (10 atoms, 120 k-points): 20 s on 16 vCPUs (Intel Xeon).", "Together these used 24 vCPU-minutes."]}}